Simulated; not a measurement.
{"formula": "Tb7RhBr12", "space_group": "R-3", "property": "dielectric response", "method": {"name": "r²SCAN perturbation theory for the field, and r²SCAN+rVV10 finite displacements for the vibrations, at 0 K", "program": "our DFT code", "known_error": "In our tests against measurements, in r²SCAN, electronic permittivities were typically 5% off (81 crystals), but no tested crystal had 4f in the core without being an oxide."}, "notes": ["The remaining notes are on the crystal's structure and ground state.", "Tb is calculated as trivalent, with its 4f electrons held in the core, so their moment and levels are left out. Its PAW file is pslibrary's, regenerated with an added f projector that was set by agreement with VASP."], "caution": "Some of these results are doubtful; see the notes after them.", "structure": {"cell": {"a": 14.581, "c": 10.064}, "sites": [["Tb", "3a", 0, 0, 0], ["Tb", "18f", 0.0455, 0.1673, 0.3505], ["Rh", "3b", 0, 0, 0.5], ["Br", "18f", 0.0187, 0.5877, 0.1612], ["Br", "18f", 0.0495, 0.1798, 0.8434]], "relaxed_in": "r²SCAN+rVV10", "starting_structure": "a calculated one from the Materials Project"}, "values": {"static_permittivity": null, "electronic_permittivity": null, "ionic_permittivity": null, "refractive_index": null, "principal_refractive_indices": null, "birefringence": null, "reflectance_below_the_gap": null, "electronic_polarisability_Å3_per_formula_unit": null, "static_permittivity_tensor": null, "electronic_permittivity_tensor": null, "born_charges_e": null, "infrared_active_frequencies_cm-1": null, "permittivity_that_each_adds": null, "other_optical_frequencies_cm-1": null, "highest_polar_longitudinal_frequency_cm-1": null}, "ground_state": {"method": "r²SCAN+rVV10", "program": "our DFT code", "energy_above_hull_meV_per_atom": 7, "magnetic_order_without_4f_moments": "none"}, "notes_on_the_results": {"notes": ["The numbers that follow are only as calculated, and are too unsure to count as results. In r²SCAN+rVV10 the least direct gap is only 0.18 eV, under our limit of 0.3 eV, below which the response to a field may not be converged.", "Electronic permittivity ε∞, with the ions held: 8.72 in the plane of a and b and 15.79 along c, with a mean of 11.08. Well below the gap and above the vibrations, the mean gives a refractive index of 3.328, and the birefringence is 1.020, with the higher index for a field along c. The least direct gap is only 0.18 eV in r²SCAN+rVV10, whose gaps are usually too narrow, so the electronic permittivity and the figures that grow with it may be too large. In our tests r²SCAN's ε∞ was 7% above measurement in GaAs, but 29% in Cu₂O, whose band edge has d states.", "Born charges in e, as means over directions: Tb1 +5.50 (principal values +2.42, +2.42 and +11.65), Tb2 +2.50 (principal values +1.66, +2.60 and +3.24), Rh −3.81 (principal values −4.12, −4.12 and −3.18), Br1 −1.45 (principal values −2.77, −0.99 and −0.59), Br2 −1.33 (principal values −2.29, −0.92 and −0.79).", "The static permittivity is too unsure to count as a result. A vibration at Γ is imaginary, at 42i cm⁻¹, so in r²SCAN+rVV10 the crystal would distort, unless zero-point motion or heat holds it. The ions' response holds only at a minimum. Moving the atoms along the vibration at 42i cm⁻¹ would lower the space group to R3. From the electrons and the real vibrations alone, the static permittivity would be 12.2 in the plane of a and b and 21.4 along c, with a mean of 15.2. That leaves out a polar vibration that came out imaginary or at zero, so a real crystal's value may be far higher for a field along that vibration's dipole.", "Optical vibrations at Γ, without the longitudinal shift, run from 42i to 223 cm⁻¹, and number 57. The lowest optical vibration's kinetic energy is 58% Tb and 40% Br, and the highest one's 81% Rh and 18% Tb. With the field that a long polar wave brings, the highest frequency in any direction is 227 cm⁻¹.", "By site, the lowest vibration's kinetic energy is 54% Tb1 and 38% Br2.", "The remaining notes are on the crystal's structure and ground state.", "In r²SCAN+rVV10, a gap as narrow as this crystal's is often half the real one, or less."]}, "run_times": {"this_property": ["Our DFT code, r²SCAN+rVV10 finite-difference Γ-point phonons with their ground state (20 atoms, 4×4×4 k-mesh): 11 min on 16 vCPUs (AMD EPYC).", "Our DFT code, r²SCAN DFPT permittivity and Born charges with their ground state (20 atoms, 4×4×4 k-mesh, 8×8×8 k-mesh for the field's response in a reduced basis): 5.9 min on 16 vCPUs (AMD EPYC).", "Together these used 4.4 vCPU-hours."]}}